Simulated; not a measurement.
{"material": "amorphous Ti₀.₇Sr₀.₃O₁.₂₄N₀.₃₁ on 4H-SiC", "family": "amorphous insulators on GaN and silicon carbide", "design": {"channel": "4H-SiC", "host": "Ti", "guest": "Sr", "share": 0.3, "nitrogen": 0.2}, "what": "band alignment of amorphous Ti₀.₇Sr₀.₃O₁.₂₄N₀.₃₁ on 4H-SiC(0001)", "method": "The line-up is the mean of 10 stacks in r²SCAN, and the insulator's edges are the median of 6 vibrating cells in dielectric-dependent PBE0. All were quenched with the learned potential PET-MAD. The channel's edges are HSE06's, with spin–orbit coupling. The code is our DFT code, but for the channel's lattice and spin–orbit shift and the permittivity, which are VASP's. The interfaces are abrupt, with no interlayer. A stack has a gap if r²SCAN gives it over 0.3 eV at its one k-point. The others are averaged in, and the barriers are unsound if they are the majority. The optical permittivity is from r²SCAN in VASP.", "check_against_measurements": {"summary": "Barriers for holes were compared with 18 photoemission values from three groups, mostly of simple oxides on GaN. A change of insulator within one group's values was 0.63 eV off, against 1.03 eV for predicting no change, but among the metal oxides alone it was hardly better than predicting no change. Barriers for electrons failed the same check (1.6 eV off, no better than no change), and oxynitrides, the interface's own dipole and the other properties are unchecked.", "properties": {"barrier for holes": {"bar": "missed, with an error in a change of 0.63 eV, where 0.5 was allowed and predicting no change gives 1.03", "least_change_taken_as_resolved": "0.65 eV"}}, "failed": {"barrier for electrons": "an error in a change of 1.63 eV, against a bar of 0.50 and 1.60 for predicting no change"}}, "known_limit": "Against 12 measured cases on GaN and SiC, ten of this method's conduction edges were within about 0.8 eV, as often high as low. MgO's was about 3 eV too low, and that of an oxide of Al and Ti 1.5 eV too high. So a change in the barrier for electrons between insulators was no better than predicting none.", "caveats": ["By our own rule, a cell is partly crystallised if its cations' strongest Bragg peak is over half a perfect crystal's. Glassy ones have 0.15 to 0.4 of it, and some lie between.", "The hybrid's gaps of these glasses can miss those of real films by about 2 eV either way. Silica's is 9.9 eV against a measured 8.9 (Afanas'ev and Stesmans, 2000), and MgO's barriers on GaN are 2.3 eV for holes and 0.1 for electrons, against a measured 1.2 and 2.8 (Supardan and colleagues, 2019)."], "percent_of_stacks_with_a_gap": 100.0, "channel_gap_ev": 3.137, "values": {"electron_barrier_ev": -0.228, "hole_barrier_ev": 1.35, "insulator_gap_ev": 4.259}, "standard_errors_of_sampling": {"electron_barrier_ev": 0.178, "hole_barrier_ev": 0.164, "insulator_gap_ev": 0.116}, "partly_crystallised_but_counted_with_the_rest": {"stacks": "0 of 10", "cells_of_the_glass": "0 of 6"}, "definitions": "The barrier for holes is the channel's valence edge less the insulator's, and that for electrons is the insulator's conduction edge less the channel's. By our own rule, the glass's valence edge passes over one filled level for every 20 anions, which in oxides usually puts it 0.2 to 0.7 eV under the highest, and with nitrogen can put it further. Its conduction edge passes over up to as many empty levels that are spread over fewer than ten atoms.", "run_times": ["r²SCAN and HSE06 on the channel's crystal in our DFT code (8 atoms): 8 s on 16 vCPUs (Intel Xeon).", "melt, quench and vibrations of the glass with PET-MAD, 6 runs (102 atoms): 1,636 to 1,842 s each on 4 vCPUs (AMD EPYC).", "r²SCAN relaxation of the glass in our DFT code, 6 runs (102 atoms): 152 to 692 s each on 16 vCPUs (AMD EPYC, Intel Xeon).", "levels of the glass in our DFT code, once with HSE06 and twice with dielectric-dependent PBE0, 6 runs (102 atoms): 375 to 669 s each on 16 vCPUs (Intel Xeon).", "melt and quench of the insulator on the channel with PET-MAD, 10 runs (281 atoms): 1,233 to 2,043 s each on 16 vCPUs (AMD EPYC).", "r²SCAN relaxation of the stack in our DFT code, 10 runs (377 atoms): 285 to 644 s each on 16 vCPUs (AMD EPYC, Intel Xeon)."]}